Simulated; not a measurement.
{"material": "amorphous In₈₁Mg₁₉ oxide", "family": "amorphous oxide semiconductors", "design": {"base": "In", "second": "Mg", "second_percent": 19, "third": null, "third_percent": 0, "fourth": null, "fourth_percent": 0}, "nominal_atomic_percent": {"In": 33.68, "Mg": 7.9, "O": 58.42}, "method": "One cell of this glass, which learned potentials quenched from the melt and DFT then relaxed. One cell's values scatter about the glass's. Springs kept the hot anions from pairing. So fast a quench leaves more disorder than a real glass has, and the composition may really crystallise or unmix. VASP then calculated the cells in r²SCAN+rVV10 at one k-point, without spin. A cell counts as relaxed if no force is over 0.15 eV/Å. A learned potential proposes how the ions follow a strain or a field, and directions in which it slides are pinned. That can leave one cell's modulus a fifth too high. The moduli are Voigt's averages, an upper bound. Neighbours are counted within 1.32 times the cation's usual distance to its three nearest anions, and their means are over the cations. The mean bond length averages each kind of bond's median. The formation energy is from the elements' crystals and molecules, whose runs had their own cutoff and k-meshes, with no correction. The electrons' responses are plain r²SCAN's. ε∞ is from our DFT code, by perturbation theory on a 3×3×3 mesh, with the cells as VASP had relaxed them. The ions' part of κ is VASP's, with Born charges from a finite field at one k-point. The spectrum is VASP's, of independent electrons on a 3×3×3 mesh, with the empty bands raised by HSE06's shift. Tauc's line is fitted where α is 30,000 to 200,000 per cm, and no gap is given where it ends well below the cells' lowest transitions. The index is at 633 nm, from our DFT code's ε∞, with that spectrum's dispersion.", "check_against_measurements": {"summary": "Against measurements on dense films and bulk glasses of oxides and oxynitrides, this method's mean error, and its root-mean-square error in a change, were: density 1% low and 5% (45 cases); Young's modulus 18% low and 21% (29 cases); index 1% high and 3% (34 cases); dielectric constant κ 3% low and 37% (76 cases); Tauc gap 13% low and 23% (31 cases, and 1 with no value). Over amorphous materials of all sorts, they were 1% high and 2% for 50 bond lengths, and 1% high and 13% for 53 coordination numbers. No formation energy or thermal conductivity was compared. Those cases had ε∞ from VASP's finite field at one k-point, so the index and κ with our DFT code's ε∞ haven't been compared with measurements.", "properties": {"density": {"bar": "met", "least_change_taken_as_resolved": "12%"}, "Young's modulus": {"bar": "missed, with an error in a change of 21% (23% among films), against a bar of 11% and 64% for predicting no change", "least_change_taken_as_resolved": "26%"}, "refractive index": {"bar": "missed, with an error in a change of 4.1% among films, against a bar of 3.5% and 19% for predicting no change", "least_change_taken_as_resolved": "7%"}, "dielectric constant κ": {"bar": "missed, with an error in a change of 37% (45% among films), against a bar of 15% and 90% for predicting no change", "least_change_taken_as_resolved": "57%"}, "mean bond length": {"bar": "missed, with an error in a change of 2.7% among films, against a bar of 2% and 22% for predicting no change", "least_change_taken_as_resolved": "4%"}, "mean coordination number": {"bar": "missed, with an error in a change of 13% (15% among films), against a bar of 10% and 69% for predicting no change", "least_change_taken_as_resolved": "17%"}}}, "atoms_in_the_cell": {"In": 34, "Mg": 8, "O": 59}, "density_g_per_cm3": 6.408, "youngs_modulus_gpa": 118.683, "mean_coordination": 5.548, "mean_bond_length_angstrom": 2.143, "formation_energy_ev_per_atom": -1.956, "static_dielectric_constant": 14.186, "refractive_index": 2.144, "bulk_modulus_gpa": 105.962, "shear_modulus_gpa": 45.184, "electronic_dielectric_constant": 4.322, "hse06_gap_between_levels_at_gamma_ev": 2.289, "failures": [], "structure_from_the_learned_potential": {"cubic_cell_side_angstrom": 10.971, "positions_angstrom": {"In": [[1.613, 0.956, 0.254], [5.888, 8.491, 4.323], [9.986, 10.445, 8.187], [7.253, 10.062, 1.111], [6.07, 5.843, 6.693], [10.936, 8.007, 5.027], [3.789, 1.478, 8.648], [10.967, 5.304, 10.625], [7.596, 4.639, 1.083], [5.583, 3.98, 3.269], [6.019, 0.958, 5.403], [10.888, 7.086, 7.869], [3.218, 3.859, 0.896], [10.725, 8.742, 0.123], [8.638, 4.299, 8.493], [3.122, 9.349, 5.288], [4.531, 9.479, 10.167], [2.239, 8.65, 2.215], [8.987, 2.43, 3.267], [7.672, 8.613, 7.021], [3.412, 6.239, 4.312], [6.822, 0.893, 8.765], [0.607, 2.557, 8.64], [1.328, 1.224, 5.632], [7.602, 7.185, 9.996], [0.114, 5.89, 2.513], [8.578, 10.357, 4.2], [9.435, 1.718, 0.06], [8.657, 5.566, 4.849], [0.667, 4.397, 5.618], [4.068, 0.567, 2.806], [3.718, 3.624, 6.277], [2.101, 9.548, 8.218], [4.833, 6.825, 1.294]], "Mg": [[8.341, 7.399, 2.13], [9.211, 2.13, 6.499], [3.158, 6.671, 7.406], [6.135, 1.859, 0.537], [10.944, 0.102, 2.723], [2.564, 6.911, 10.284], [1.06, 2.84, 2.846], [5.224, 4.43, 9.614]], "O": [[10.529, 9.776, 4.143], [10.466, 3.585, 7.12], [7.825, 4.676, 6.605], [4.823, 10.375, 4.478], [5.312, 1.979, 3.726], [10.843, 0.777, 9.737], [6.639, 7.294, 8.162], [2.749, 1.93, 1.875], [5.019, 2.025, 6.839], [1.583, 8.151, 6.586], [7.379, 8.989, 2.933], [5.127, 10.71, 8.587], [8.263, 2.2, 8.189], [9.429, 6.3, 9.177], [3.854, 5.162, 2.576], [1.513, 7.2, 3.624], [10.11, 3.522, 9.918], [2.138, 2.991, 4.741], [1.3, 5.995, 9.032], [9.595, 7.017, 3.572], [8.12, 1.443, 4.996], [3.952, 5.537, 10.743], [5.274, 0.075, 1.12], [9.421, 5.75, 1.097], [5.008, 4.871, 5.07], [8.735, 8.498, 0.44], [7.123, 5.032, 9.975], [3.392, 8.271, 0.56], [7.71, 4.191, 3.53], [10.888, 1.587, 4.069], [8.12, 2.705, 1.324], [0.883, 10.036, 1.241], [0.893, 7.117, 0.715], [3.387, 8.062, 8.845], [1.175, 4.426, 1.383], [6.719, 6.31, 1.907], [4.502, 5.057, 7.833], [0.036, 1.726, 1.445], [9.76, 8.662, 6.817], [8.842, 0.3, 2.342], [2.757, 10.832, 9.796], [2.563, 10.81, 6.623], [7.175, 7.141, 5.363], [10.47, 6.15, 5.997], [4.246, 7.881, 3.105], [2.427, 5.411, 6.012], [2.283, 2.422, 7.395], [10.716, 0.913, 6.961], [7.612, 0.663, 10.73], [5.4, 2.401, 9.684], [0.254, 8.941, 9.099], [10.53, 4.247, 3.803], [6.119, 8.373, 0.036], [2.333, 10.326, 3.542], [2.322, 2.655, 10.111], [7.076, 9.984, 5.604], [5.488, 3.58, 1.187], [4.283, 7.647, 5.8], [8.02, 10.074, 8.496]]}}, "structure_relaxed_by_dft": {"cubic_cell_side_angstrom": 10.933, "positions_angstrom": {"In": [[1.609, 0.969, 0.256], [5.874, 8.462, 4.309], [9.94, 10.398, 8.167], [7.233, 10.017, 1.097], [6.022, 5.849, 6.669], [10.9, 7.981, 5.002], [3.768, 1.457, 8.59], [10.919, 5.279, 10.568], [7.558, 4.622, 1.065], [5.572, 3.989, 3.25], [6.018, 0.965, 5.379], [10.843, 7.056, 7.835], [3.204, 3.853, 0.881], [10.685, 8.745, 0.13], [8.597, 4.255, 8.447], [3.133, 9.308, 5.294], [4.516, 9.453, 10.151], [2.236, 8.649, 2.234], [8.964, 2.435, 3.24], [7.639, 8.576, 6.998], [3.391, 6.218, 4.307], [6.792, 0.873, 8.722], [0.593, 2.523, 8.6], [1.365, 1.19, 5.582], [7.578, 7.163, 9.949], [0.113, 5.887, 2.489], [8.555, 10.317, 4.176], [9.39, 1.693, 0.074], [8.626, 5.546, 4.84], [0.667, 4.362, 5.594], [4.051, 0.579, 2.806], [3.713, 3.611, 6.248], [2.095, 9.514, 8.2], [4.811, 6.804, 1.291]], "Mg": [[8.3, 7.365, 2.125], [9.223, 2.076, 6.444], [3.122, 6.615, 7.422], [6.097, 1.849, 0.535], [10.916, 0.124, 2.719], [2.54, 6.898, 10.265], [1.059, 2.86, 2.836], [5.194, 4.408, 9.57]], "O": [[10.511, 9.754, 4.124], [10.414, 3.56, 7.089], [7.773, 4.677, 6.592], [4.813, 10.345, 4.461], [5.307, 1.985, 3.705], [10.8, 0.742, 9.726], [6.588, 7.275, 8.142], [2.737, 1.932, 1.866], [5.017, 2.019, 6.815], [1.593, 8.139, 6.544], [7.354, 8.961, 2.922], [5.106, 10.644, 8.54], [8.26, 2.142, 8.133], [9.394, 6.268, 9.137], [3.818, 5.154, 2.564], [1.504, 7.185, 3.612], [10.056, 3.494, 9.883], [2.16, 2.977, 4.697], [1.312, 5.965, 8.981], [9.562, 7.005, 3.556], [8.105, 1.433, 4.959], [3.935, 5.529, 10.694], [5.235, 0.052, 1.11], [9.369, 5.738, 1.084], [4.994, 4.861, 5.049], [8.702, 8.469, 0.44], [7.092, 5.009, 9.93], [3.368, 8.254, 0.572], [7.695, 4.172, 3.523], [10.847, 1.599, 4.078], [8.065, 2.687, 1.317], [0.894, 10.023, 1.249], [0.875, 7.103, 0.706], [3.374, 8.028, 8.828], [1.17, 4.424, 1.36], [6.675, 6.266, 1.958], [4.469, 5.024, 7.807], [0.03, 1.75, 1.455], [9.725, 8.644, 6.775], [8.829, 0.288, 2.304], [2.747, 10.798, 9.769], [2.609, 10.789, 6.628], [7.166, 7.122, 5.338], [10.435, 6.12, 5.973], [4.213, 7.871, 3.111], [2.409, 5.394, 5.994], [2.27, 2.423, 7.348], [10.733, 0.888, 6.954], [7.566, 0.656, 10.685], [5.375, 2.382, 9.643], [0.254, 8.892, 9.067], [10.504, 4.239, 3.771], [6.095, 8.319, 0.054], [2.308, 10.332, 3.574], [2.296, 2.661, 10.059], [7.062, 9.967, 5.6], [5.453, 3.573, 1.17], [4.3, 7.601, 5.807], [7.987, 9.994, 8.51]]}}, "run_times": ["melt and quench on the learned potential PET-MAD-S 1.6, 6 runs (101 atoms): 5,435 to 9,519 s each on 4 vCPUs (Intel Xeon).", "r²SCAN response to a field in our DFT code, 4 runs (101 atoms): 26 to 29 s each on one H100."]}